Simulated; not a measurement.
{"formula": "Ca3SnO", "space_group": "Pm-3m", "property": "thermal expansion", "method": {"name": "the quasi-harmonic approximation to first order (Grüneisen's relation), by finite displacements in r²SCAN", "program": "The DFT code for the forces and stresses, with our own scripts for the phonons and their sums", "known_error": "In our test of r²SCAN on 31 insulators without moments, mostly simple and all bonded in three dimensions, the mean coefficient near 300 K was typically 9% from the measured one, and nine in ten were within 20%."}, "notes": ["The phonons are frozen waves at 2 special wavevectors, in supercells of up to 20 atoms, with the crystal pulled and pushed by up to 0.8%.", "The modes and the stiffness are kept as at 0 K, so above 300 K a real crystal's coefficient usually rises further than these do.", "The full quasi-harmonic approximation, which lets the crystal soften as it swells, is no surer than the first order. Here the full approximation takes each frequency as a straight line in the strain. In our test on seven cubic crystals, a fifth to a third of its rise over the first-order value came from that simplification.", "In our test, a finer set of wavevectors typically moved the Grüneisen parameter of a group of modes by under 0.1, but by up to 0.4, and its mean frequency by up to 6%.", "The listed modes are at the volume of 0 K, and their Grüneisen parameters are for pressure from all sides. A single mode's is less sure than a group's, above all at a low frequency.", "Left out are defects, melting and other changes of phase, and any anharmonicity beyond the modes' shift with strain.", "A mean coefficient is over the directions, and at one temperature unless a range is named. The bulk moduli are Reuss's bound. Those at 0 and 300 K are the static lattice's at those temperatures' volumes, so they have only the softening that comes from swelling. The modes are grouped by frequency, and their Grüneisen parameters are weighted by heat capacity. Those, the thermal pressures and any compliances are at the volume of 0 K with zero-point motion, and the mean coefficient is the thermal pressure over three times the modulus there.", "Wavevectors q are in the reciprocal axes of the conventional cell.", "The values leave out spin–orbit coupling.", "The remaining notes are on the crystal's structure and ground state.", "With spin–orbit coupling a gap in r²SCAN is usually too narrow, so it needn't be nearer the real one than the gap without."], "caution": "Some of these results are doubtful; see the notes after them.", "structure": {"cell": {"a": 4.817}, "sites": [["Ca", "3c", 0, 0.5, 0.5], ["Sn", "1a", 0, 0, 0], ["O", "1b", 0.5, 0.5, 0.5]], "relaxed_in": "r²SCAN", "starting_structure": "a measured one from the Crystallography Open Database"}, "values": {"mean_linear_expansion_at_300_K_1e-6_per_K": 14.8, "mean_linear_expansion_by_temperature_1e-6_per_K": {"100 K": 9.1, "200 K": 13.4, "300 K": 14.8, "400 K": 15.3, "500 K": 15.5, "700 K": 15.8, "1000 K": 15.9, "1300 K": null}, "mean_linear_expansion_from_300_to_1000_K_1e-6_per_K": 15.6, "fully_quasi_harmonic_expansion_at_300_K_1e-6_per_K": 15.8, "mean_gruneisen_parameter_at_300_K": 1.54, "mean_frequency_by_third_of_the_modes_cm-1": {"lowest": 100, "middle": 175, "highest": 299}, "gruneisen_parameter_by_third_of_the_modes": {"lowest": 1.5, "middle": 1.5, "highest": 1.6}, "part_of_mean_expansion_by_third_of_the_modes_1e-6_per_K": {"lowest": 5.2, "middle": 5.0, "highest": 4.6}, "thermal_pressure_at_300_K_MPa_per_K": 2.6, "zero_point_swelling_percent_of_volume": 0.67, "volume_at_300_K_Å3_per_atom": 22.71, "density_at_300_K_g_per_cm3": 3.73, "static_bulk_modulus_GPa": 60, "bulk_modulus_at_0_K_GPa": 59, "bulk_modulus_at_300_K_GPa": 57, "heat_capacity_at_constant_pressure_at_300_K_J_per_K_mol_atoms": 23.5, "specific_heat_at_300_K_J_per_g_K": 0.46, "calculated_wavevectors": [{"at": "q = (1/4, 1/4, 0)", "percent_of_zone": 50.0, "modes_as_cm-1_and_gruneisen_parameter": [[69, 1.7], [77, 1.2], [102, 1.5], [123, 1.8], [129, 1.6], [140, 1.5], [148, 1.4], [157, 1.0], [198, 1.07], [214, 1.95], [234, 1.43], [269, 1.42], [293, 2.15], [319, 1.77], [358, 1.43]]}, {"at": "q = (1/2, 1/4, 1/4)", "percent_of_zone": 50.0, "modes_as_cm-1_and_gruneisen_parameter": [[94, 1.6], [97, 1.2], [104, 1.4], [107, 1.4], [109, 1.8], [116, 1.8], [163, 2.2], [197, 2.01], [198, 1.66], [204, 1.07], [217, 1.08], [290, 1.01], [323, 1.79], [329, 2.07], [354, 1.54]]}]}, "measured": ["Measured: volume 22.59 Å³/atom (diffraction)."], "ground_state": {"method": "r²SCAN", "program": "dft", "energy_above_hull_meV_per_atom": 0, "magnetic_order": "none"}, "notes_on_the_results": {"notes": ["The wavevectors were chosen by the learned potentials PET-OMAD and PET-MAD, which give 17.1 and 16.8 × 10⁻⁶/K for the mean coefficient at 300 K, on structures that the potentials relaxed and DFT didn't. In our tests such a set typically missed a denser one's mean coefficient by 1%, and one time in ten by 4%.", "By 1300 K its mean length has changed by over 1.7%, beyond which this first-order theory isn't trusted. At face value, and if the crystal stays solid, its mean coefficient is 15.9 × 10⁻⁶/K at 1300 K, which isn't counted as a result.", "No mode at these wavevectors has a negative Grüneisen parameter.", "In DFT the crystal has no imaginary mode at the wavevectors that were calculated for these numbers, near the volume that zero-point motion gives it. The electrons are smeared by 0.25 eV, which can hide an instability that comes from states near the Fermi level. The crystal is stable throughout the zone in the learned potentials PET-OMAD, PET-MAD and PET-OMat, on structures that the potentials relaxed and DFT didn't.", "A separate calculation of its harmonic spectrum, by frozen waves, found no imaginary mode at its own wavevectors.", "The remaining notes are on the crystal's structure and ground state.", "In r²SCAN, a gap as narrow as this crystal's is often half the real one, or less."]}, "run_times": {"this_property": ["The learned potential PET-OMAD, relaxation, and quasi-harmonic phonons in supercells (5-atom unit cell): 37 s on 4 vCPUs (AMD EPYC).", "The learned potential PET-MAD, relaxation, and quasi-harmonic phonons in supercells (5-atom unit cell): 40 s on 4 vCPUs (AMD EPYC).", "The learned potential PET-OMat, relaxation, and quasi-harmonic phonons in supercells (5-atom unit cell): 32 s on 4 vCPUs (AMD EPYC).", "r²SCAN single point, 6 runs (5 atoms, 864 k-points): 8 to 12 s each on 4 vCPUs (AMD EPYC), summing to 61 s.", "r²SCAN single point, 12 runs (20 atoms, 64 k-points): from 20 s (533 eV cutoff) to 32 s on 16 vCPUs (AMD EPYC), summing to 5.1 min.", "Together these used 93 vCPU-minutes."]}}